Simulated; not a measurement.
{"formula": "MnGe2O6", "space_group": "C2/c", "property": "band gap", "method": {"name": "HSE06, without phonons or spin–orbit coupling", "program": "dft", "known_error": "In our tests on 44 magnetic insulators of 3d metals, HSE06 missed the measured gap, mostly an edge of absorption, by 0.7 eV on average, and was usually too wide."}, "notes": ["Whether the gap is direct is judged in the zone of the magnetic cell, which is twice as large as the crystal's primitive cell and folds its bands.", "Excitations within a partly filled d shell can absorb light far below this gap.", "The remaining notes are on the crystal's structure and ground state.", "r²SCAN+U can choose the wrong magnetic order, or give one to a crystal that really has none."], "caution": "The crystal's structure or ground state is in some doubt; see the notes after the results.", "structure": {"cell": {"a": 9.773, "b": 8.612, "c": 5.468, "beta": 110.9}, "sites": [["Mn", "4e", 0, 0.0864, 0.25], ["Ge", "8f", 0.2022, 0.4066, 0.2599], ["O", "8f", 0.1022, 0.0793, 0.6276], ["O", "8f", 0.1331, 0.4743, 0.9418], ["O", "8f", 0.1465, 0.2139, 0.2416]], "relaxed_in": "r²SCAN+U (U = 1.7 eV on Mn)", "starting_structure": "a calculated one from the Alexandria database"}, "values": {"band_gap_eV": 3.31, "gap_type": "direct", "least_direct_gap_eV": 3.31, "sizes_of_the_largest_moments_within_atomic_spheres_μB": {"Mn": 2.54}}, "ground_state": {"method": "r²SCAN+U", "program": "dft", "energy_above_hull_meV_per_atom": 122, "band_gap_eV": 2.06, "magnetic_order": "antiferromagnetic"}, "notes_on_the_results": {"notes": ["The remaining notes are on the crystal's structure and ground state.", "Another structure of this formula, one from Alexandria in space group P4_2/mnm, lies 122 meV per atom below the crystal.", "In rougher runs, whose k-points may differ, another magnetic order lies only 1.2 meV per Mn above the one that is given, and has a gap in r²SCAN+U that is about 0.3 eV narrower."]}, "run_times": {"this_property": ["HSE06 single point with band energies (36 atoms, 20 k-points, bands at 8 k-points, spin-polarised): 71 s on 16 vCPUs (AMD EPYC)."]}}